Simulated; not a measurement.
{"material": "amorphous SiO₂/largely crystalline HfO₂ with an oxide layer of 50% Pa and 50% Ti, at 3.6×10¹⁴ cations/cm²", "family": "thinner and thicker dipole layers between amorphous silica and largely crystalline hafnia", "design": {"dopant": "Pa", "codopant": "Ti", "share": 50, "cations": 4}, "added_cations_1e14_per_cm2": {"Pa": 1.81, "Ti": 1.81}, "method": "Learned potentials made this structure. NEP89 quenched the two films, and PET-MAD relaxed them, and then, with every mass set to 25 u, melted the middle of the stack at 5000 K, held it at 3200 K for 4.5 ps, cooled it to 1400 K in 9 ps and then to 100 K, and relaxed it. r²SCAN at 500 eV (PAW, Γ point, dipole correction) then relaxed it for up to 12 steps, towards 0.12 eV/Å. Atoms tagged 0 stayed where the potentials put them, and those tagged 2 moved as one body. The undoped stacks' and crystalline oxides' values were calculated beforehand in the DFT code, with the same PAW files. A threshold shift is the vacuum step of a blank, which is the same stack with a layer of HfO₂, less this stack's. The blank's layer has as many cations as this one. What HSE06 adds to the blank is taken from a blank with eight. No cell was tested for whether bonds still join the silica to the hafnia.", "check_against_measurements": "At this dose the method failed its check. With La, Al and Y, mean shifts from the blank were 0.165 V off, where predicting no shift gives 0.166, though the three came out in the measured order. From the stack with no layer, which wasn't the check's zero, they were 0.05 V off. The measured values were interpolated or scaled from other doses, and the other elements and quantities are unchecked at this one. No measured shift was compared for Pa. Measured with Ti alone, in other stacks: about +0.25 V for 1 nm of its oxide (Maeng et al., Applied Physics Letters 96, 082905, 2010).", "limits": "There is no silicon channel, gate metal or fixed charge, and the layer was put at the interface by hand. The potentials have no explicit long-range electrostatics. PET-MAD's energies favour large dipoles more than r²SCAN's do, so it probably exaggerates differences between layers. The slab's free faces can set its gap. The melt's height is fixed by an assumed volume for each oxide, which the added thickness mostly repeats.", "note": "This is one small glass. Its step scatters from glass to glass by 0.6 to 1.2 V, depending on the layer, so only the mean of many is a prediction. A state's shares are as the DFT code divides it among the atoms, and another division would give other shares.", "zero_of_the_shifts": "The blank only adds HfO₂ to HfO₂, which should shift nothing, yet its vacuum step lies 0.21 ± 0.05 V from that of the stack with no layer, for an unknown cause. So the zero of these shifts is unsure by about that much, and those from the blank were mostly more negative than the measured ones. This layer's mean shift is negative from the blank and positive from the stack with no layer, so the calculation doesn't show which way it moves a threshold.", "threshold_shift_of_all_cells_V": {"mean": -0.113, "standard_error": 0.058, "cells": 128, "mean_from_the_stack_with_no_layer": 0.1}, "r2SCAN": {"vacuum_step_hafnia_less_silica_eV": -1.929, "slab_gap_eV": 2.637, "highest_filled_state_shares": {"O": 0.94, "Si": 0.04, "Hf": 0.0, "Pa": 0.0, "Ti": 0.01}, "lowest_empty_state_shares": {"O": 0.11, "Si": 0.0, "Hf": 0.02, "Pa": 0.87, "Ti": 0.0}, "threshold_shift_V": 0.515, "largest_force_left_eV_per_angstrom": 0.072, "dopants": {"Pa": {"effective_coordination_number": 4.88, "oxygen_bond_angstrom": 2.183, "share_of_its_oxygens_on_Si": 0.0, "share_of_its_oxygens_on_Hf": 1.0}, "Ti": {"effective_coordination_number": 4.79, "oxygen_bond_angstrom": 1.898, "share_of_its_oxygens_on_Si": 0.7, "share_of_its_oxygens_on_Hf": 0.5}}, "Si_O_Si_bridges": 42, "oxygens_on_one_Si": 12, "O_O_bonds": 0}, "structure_from_the_learned_potentials": {"cell_angstrom": [10.5, 10.5, 28.0], "elements": "O O O O O Si Si Si Si O Si Si O O O O O O O O Si Si O O Si Si O O O O Si O O Si Si O O Si O O Si Si Si Si O Si O O O O O O Si Si O O O Si O O O O O Si O O O O O Si O O Hf O Hf Hf Hf Hf O O O O O O O O O O O Hf O O O O O O O O O O O O O O Hf Hf Hf O O O O O Hf Hf Hf O O O O O Hf Hf Hf Hf Hf Hf O Hf O Hf Hf O O O O O Hf Hf O O Hf O O O Pa O O O O O O Ti Pa O Ti O O", "tags": "0110100111100100111001010110001111000011111110111000011100000000001110012211112111212112212221211212122112122121212112121221222211221111212221121111111111111", "positions_angstrom": [[1.5, 6.109, 8.676], [0.468, 0.526, 11.812], [9.287, 9.117, 11.949], [9.453, 1.032, 5.349], [10.321, 7.418, 10.326], [4.208, 8.184, 6.354], [9.647, 2.476, 6.144], [10.185, 5.331, 13.519], [10.49, 7.997, 11.847], [3.777, 9.96, 11.054], [7.11, 4.419, 9.635], [3.072, 6.487, 8.542], [7.533, 4.379, 8.045], [9.596, 4.703, 12.17], [8.498, 3.562, 5.73], [2.8, 2.696, 7.668], [2.139, 1.528, 9.867], [0.519, 3.178, 10.811], [6.742, 7.507, 12.63], [9.347, 2.106, 7.707], [7.524, 4.675, 6.459], [9.693, 4.075, 10.681], [7.769, 8.031, 7.787], [3.063, 3.906, 10.85], [6.704, 9.218, 7.817], [0.001, 6.531, 8.997], [6.515, 10.196, 13.294], [3.265, 4.152, 5.584], [8.193, 6.123, 6.074], [9.105, 8.671, 5.547], [2.043, 2.636, 11.056], [6.006, 2.196, 13.019], [9.202, 0.403, 9.837], [5.215, 2.463, 14.399], [9.963, 10.041, 5.86], [0.976, 9.902, 5.341], [5.645, 8.907, 6.632], [2.952, 1.328, 8.532], [1.828, 4.534, 16.598], [2.533, 1.779, 12.318], [6.53, 6.031, 12.042], [6.751, 0.935, 12.314], [9.466, 0.176, 11.426], [4.311, 4.902, 10.624], [9.814, 5.123, 9.428], [2.338, 2.895, 6.111], [8.372, 1.1, 12.21], [3.749, 6.311, 10.001], [7.208, 5.802, 10.563], [3.351, 7.867, 7.707], [0.69, 3.065, 5.979], [9.98, 10.101, 7.482], [4.397, 5.188, 6.222], [5.001, 10.338, 10.043], [5.835, 9.169, 9.227], [4.992, 5.474, 11.992], [5.934, 4.643, 6.019], [2.359, 10.478, 5.956], [3.961, 5.355, 7.79], [3.424, 9.337, 5.534], [2.252, 0.192, 7.588], [2.692, 1.472, 5.361], [4.458, 0.77, 8.796], [8.807, 7.499, 6.68], [10.143, 7.243, 7.544], [4.354, 6.725, 5.607], [1.447, 8.639, 11.941], [8.217, 3.424, 10.346], [5.511, 4.09, 9.81], [9.003, 0.622, 8.264], [7.481, 0.161, 7.834], [10.277, 6.922, 13.124], [4.025, 5.075, 22.23], [5.175, 3.324, 22.655], [6.954, 8.608, 14.269], [2.434, 1.564, 18.451], [2.968, 4.954, 14.901], [5.614, 3.632, 17.365], [10.425, 3.333, 22.659], [1.064, 1.707, 16.986], [1.848, 6.772, 18.9], [4.696, 5.323, 18.415], [2.733, 3.331, 22.606], [8.94, 1.798, 16.323], [5.495, 5.075, 20.841], [1.594, 3.352, 19.095], [3.835, 2.927, 17.891], [5.494, 8.576, 20.839], [10.421, 10.332, 22.654], [5.432, 10.428, 16.81], [7.98, 10.331, 22.605], [8.022, 8.58, 20.647], [5.496, 1.578, 20.836], [4.881, 1.185, 15.335], [2.73, 10.328, 22.602], [7.133, 5.116, 17.033], [2.91, 6.865, 14.413], [2.774, 1.583, 20.647], [0.211, 1.842, 14.636], [2.772, 8.582, 20.642], [1.471, 10.321, 19.057], [5.172, 10.327, 22.652], [5.17, 6.825, 22.654], [5.067, 9.043, 15.181], [5.636, 6.77, 17.128], [1.36, 10.333, 21.129], [0.134, 3.352, 16.026], [8.023, 5.079, 20.65], [10.421, 6.829, 22.655], [3.797, 10.468, 17.918], [7.978, 6.834, 22.605], [6.735, 8.719, 17.004], [6.614, 3.327, 21.13], [8.116, 8.583, 18.504], [1.364, 3.334, 21.131], [9.313, 10.126, 17.776], [6.411, 1.633, 17.328], [8.025, 1.582, 20.648], [6.978, 10.331, 19.031], [7.982, 3.331, 22.606], [2.74, 4.93, 18.469], [4.023, 8.576, 22.228], [9.273, 8.58, 22.233], [8.419, 5.254, 18.58], [6.61, 6.827, 21.13], [9.276, 5.079, 22.234], [2.729, 6.832, 22.598], [4.028, 1.577, 22.23], [7.145, 5.029, 13.198], [3.075, 8.621, 15.149], [6.611, 10.328, 21.129], [0.244, 8.582, 20.843], [6.97, 3.442, 18.981], [9.315, 6.972, 18.302], [6.73, 6.737, 15.25], [6.784, 6.896, 18.947], [9.277, 1.582, 22.234], [2.444, 8.657, 18.365], [0.246, 1.586, 20.843], [2.774, 5.077, 20.645], [1.358, 6.831, 21.126], [9.561, 3.807, 17.779], [8.812, 9.406, 14.956], [0.244, 5.081, 20.841], [10.358, 0.096, 15.59], [3.916, 3.39, 14.192], [3.923, 7.868, 17.234], [1.571, 9.017, 16.542], [6.126, 0.695, 10.853], [9.222, 4.888, 14.868], [4.616, 5.259, 16.04], [2.217, 10.383, 12.143], [8.335, 1.551, 18.294], [1.014, 4.61, 14.136], [7.299, 5.003, 14.948], [2.267, 10.008, 14.018], [6.294, 3.386, 15.334]]}, "structure_after_r2SCAN": {"cell_angstrom": [10.5, 10.5, 28.0], "elements": "O O O O O Si Si Si Si O Si Si O O O O O O O O Si Si O O Si Si O O O O Si O O Si Si O O Si O O Si Si Si Si O Si O O O O O O Si Si O O O Si O O O O O Si O O O O O Si O O Hf O Hf Hf Hf Hf O O O O O O O O O O O Hf O O O O O O O O O O O O O O Hf Hf Hf O O O O O Hf Hf Hf O O O O O Hf Hf Hf Hf Hf Hf O Hf O Hf Hf O O O O O Hf Hf O O Hf O O O Pa O O O O O O Ti Pa O Ti O O", "tags": "0110100111100100111001010110001111000011111110111000011100000000001110012211112111212112212221211212122112122121212112121221222211221111212221121111111111111", "positions_angstrom": [[1.5, 6.109, 8.676], [0.479, 0.701, 12.055], [9.271, 9.285, 11.885], [9.453, 1.032, 5.349], [10.295, 7.516, 10.248], [4.208, 8.184, 6.354], [9.647, 2.476, 6.144], [10.493, 5.615, 13.33], [10.551, 8.223, 11.678], [3.998, 10.124, 11.141], [7.113, 4.516, 9.608], [3.072, 6.487, 8.542], [7.533, 4.379, 8.045], [9.893, 4.928, 12.024], [8.498, 3.562, 5.73], [2.8, 2.696, 7.668], [2.181, 1.502, 9.915], [0.528, 3.195, 10.657], [6.74, 7.83, 12.285], [9.347, 2.106, 7.707], [7.524, 4.675, 6.459], [9.744, 4.17, 10.61], [7.769, 8.031, 7.787], [3.067, 4.023, 10.784], [6.704, 9.218, 7.817], [0.009, 6.572, 8.966], [6.628, 10.555, 13.034], [3.265, 4.152, 5.584], [8.193, 6.123, 6.074], [9.105, 8.671, 5.547], [2.061, 2.752, 10.992], [6.189, 2.598, 12.686], [9.365, 0.472, 9.818], [5.514, 2.856, 14.128], [9.963, 10.041, 5.86], [0.976, 9.902, 5.341], [5.645, 8.907, 6.632], [2.952, 1.328, 8.532], [2.376, 5.05, 16.289], [2.599, 1.967, 12.276], [6.566, 6.31, 11.823], [6.886, 1.286, 12.055], [9.561, 0.38, 11.419], [4.35, 4.992, 10.611], [9.796, 5.177, 9.339], [2.338, 2.895, 6.111], [8.502, 1.419, 12.052], [3.773, 6.39, 9.992], [7.162, 6.004, 10.332], [3.351, 7.867, 7.707], [0.69, 3.065, 5.979], [9.98, 10.101, 7.482], [4.397, 5.188, 6.222], [5.134, 10.439, 10.018], [5.883, 9.196, 9.253], [5.061, 5.629, 11.956], [5.934, 4.643, 6.019], [2.359, 10.478, 5.956], [3.961, 5.355, 7.79], [3.424, 9.337, 5.534], [2.252, 0.192, 7.588], [2.692, 1.472, 5.361], [4.458, 0.77, 8.796], [8.807, 7.499, 6.68], [10.143, 7.243, 7.544], [4.354, 6.725, 5.607], [1.479, 8.929, 11.628], [8.216, 3.597, 10.42], [5.532, 4.144, 9.836], [9.003, 0.622, 8.264], [7.481, 0.161, 7.834], [10.442, 7.206, 12.979], [4.608, 5.557, 21.891], [5.758, 3.806, 22.316], [7.426, 8.977, 13.768], [2.953, 2.029, 18.09], [3.436, 5.443, 14.572], [6.119, 4.06, 17.055], [11.008, 3.816, 22.32], [1.607, 2.174, 16.63], [2.336, 7.238, 18.611], [5.199, 5.774, 17.983], [3.316, 3.814, 22.267], [9.484, 2.239, 16.009], [6.078, 5.557, 20.502], [2.139, 3.823, 18.753], [4.349, 3.371, 17.526], [6.077, 9.059, 20.5], [11.004, 10.815, 22.315], [5.924, 10.844, 16.459], [8.562, 10.813, 22.265], [8.604, 9.063, 20.308], [6.079, 2.06, 20.497], [5.242, 1.537, 15.018], [3.313, 10.811, 22.262], [7.584, 5.554, 16.692], [3.231, 7.344, 14.06], [3.357, 2.066, 20.308], [0.684, 2.346, 14.31], [3.355, 9.064, 20.303], [2.003, 10.815, 18.737], [5.755, 10.81, 22.312], [5.753, 7.308, 22.315], [5.566, 9.308, 14.926], [6.143, 7.279, 16.74], [1.943, 10.816, 20.79], [0.646, 3.786, 15.751], [8.606, 5.562, 20.31], [11.004, 7.312, 22.316], [4.303, 10.879, 17.568], [8.561, 7.316, 22.266], [7.189, 9.178, 16.791], [7.196, 3.81, 20.79], [8.667, 9.052, 18.163], [1.946, 3.816, 20.792], [9.822, 10.592, 17.417], [6.926, 2.047, 16.966], [8.608, 2.065, 20.309], [7.582, 10.836, 18.725], [8.565, 3.813, 22.267], [3.243, 5.43, 18.148], [4.606, 9.059, 21.888], [9.856, 9.062, 21.893], [8.903, 5.737, 18.224], [7.192, 7.309, 20.791], [9.859, 5.562, 21.894], [3.312, 7.314, 22.258], [4.611, 2.059, 21.891], [7.4, 5.425, 12.924], [3.542, 8.996, 14.914], [7.194, 10.811, 20.79], [0.827, 9.064, 20.503], [7.506, 3.869, 18.634], [9.825, 7.427, 17.914], [7.37, 7.246, 14.938], [7.324, 7.336, 18.608], [9.86, 2.065, 21.894], [2.915, 9.124, 18.041], [0.829, 2.068, 20.504], [3.357, 5.559, 20.306], [1.941, 7.313, 20.787], [10.051, 4.254, 17.493], [9.217, 9.943, 14.58], [0.827, 5.564, 20.501], [10.857, 0.552, 15.119], [4.18, 3.729, 13.988], [4.334, 8.24, 16.907], [2.024, 9.442, 16.27], [6.291, 0.93, 10.608], [9.547, 5.17, 14.643], [5.183, 5.823, 15.526], [2.352, 10.596, 11.998], [8.843, 2.002, 17.953], [1.389, 5.03, 13.92], [7.649, 5.42, 14.664], [2.442, 10.287, 13.843], [6.64, 3.76, 15.008]]}, "run_times": ["melt and quench of 2 cells with the learned potential PET-MAD, 64 runs (157 atoms): 2,881 to 5,072 s each on 4 vCPUs (AMD EPYC, Intel Xeon).", "r²SCAN relaxation, 128 runs (157 atoms): 194 to 1,286 s each on 16 vCPUs (AMD EPYC, Intel Xeon).", "HSE06 single point, 4 runs (157 atoms): 409 to 692 s each on 16 vCPUs (AMD EPYC)."]}